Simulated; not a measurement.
{"formula": "SnNb2O6", "space_group": "C2/c", "property": "point defect", "of": {"defect": "Nb on Sn's site"}, "method": {"name": "DD-RSH-CAM supercell at one k-point, with the atoms held where r²SCAN left them after a search in PBEsol, and corrected for its size", "program": "VASP 6.6.1, with our DFT code for the band gap and the permittivities, and pydefect 0.10.1 for the correction", "known_error": "This sort of defect wasn't checked systematically, but donors' levels deeper than 0.1 eV were 0.4 eV from measured ones on average, and anion vacancies' 0.2 eV."}, "notes": ["Charges from +3 to +1 were calculated, in a supercell of 72 atoms whose images lie 10.4 Å apart. There, at one mean-value k-point, away from Γ, VASP relaxed eight defect structures with PBEsol, and then, with r²SCAN, the best at each charge that the defect held. A relaxation stops, often at its first step in the second functional, once it is predicted to gain under 4 meV more in the first or 8 meV in the second, and that gain is counted. One that runs out of steps may have up to 50 meV left. The size correction (after Kumagai and Oba) uses a static permittivity of 20 to over 200 by axis.", "VASP then ran DD-RSH-CAM on three of the defect's structures and on the perfect cell, with the atoms held. Those are the states that were stable in r²SCAN or might become so, and the hybrid hasn't tested any other charge. The valence-band top is the perfect cell's highest level, moved by r²SCAN's step from its k-point to the true top, and the gap of 2.8 eV is DD-RSH-CAM's by our DFT code. These values leave out spin–orbit coupling, which hardly changes the ground state's gap. DD-RSH-CAM's share of exact exchange falls from 100% at short range to 16% at long range, which is the inverse of the crystal's electronic permittivity, and is half way between at 0.4 Å. Where a band edge is made of d levels whose shell isn't full, DD-RSH-CAM's gap can be far too wide: by 1 to 3 eV in the monoxides from MnO to NiO (Liu et al., 2020, J. Phys.: Condens. Matter 32, 015502). In our tests it is 0.7 eV too wide in TiO₂, whose shell is empty, and in LiCoO₂, whose cobalt has no moment, it is 6.5 eV where HSE06 gives 4.2.", "Where Nb has a partly filled d or f shell, its levels are less sure, since its structures and spins are r²SCAN's, and a hybrid too can misplace such a shell.", "Each charge's spin was chosen in PBEsol, at a k-point that splits degenerate levels, so a higher one may be the true one. Places off the site weren't searched at a charge of +3, and so small an ion may lie lower at one. Only the nearest neighbours are listed, so longer bonds may be left out.", "The remaining notes are on the crystal's structure and ground state.", "The gap in r²SCAN is typically 20 to 30% too narrow, by our tests."], "caution": "Some of these results are doubtful; see the notes after them.", "values": {"host_band_gap_eV": 2.83, "stable_charges": [3, 2, 1, 0], "further_charges_may_be_stable": true, "transition_levels": [{"charges": "+3/+2", "above_valence_band_eV": 1.1, "below_conduction_band_eV": 1.72}, {"charges": "+2/+1", "above_valence_band_eV": 1.75, "below_conduction_band_eV": 1.08}, {"charges": "+1/0", "above_valence_band_eV": null, "below_conduction_band_eV": null}]}, "structure": {"cell": {"a": 17.168, "b": 4.892, "c": 5.586, "beta": 91.4}, "sites": [["Sn", "4e", 0, 0.2273, 0.25], ["Nb", "8f", 0.1699, 0.2407, 0.6749], ["O", "8f", 0.0729, 0.0804, 0.5931], ["O", "8f", 0.1435, 0.4605, 0.9267], ["O", "8f", 0.2192, 0.0607, 0.3508]], "relaxed_in": "r²SCAN", "starting_structure": "a measured one from the Crystallography Open Database"}, "ground_state": {"method": "r²SCAN", "program": "our DFT code", "energy_above_hull_meV_per_atom": 0, "magnetic_order": "none"}, "notes_on_the_results": {"notes": ["As the Fermi level rises through the gap, the defect's charge goes from +3 to +2, then +1, then 0. (+3/+2) lies 1.10 eV above the valence-band top and 1.72 eV below the conduction-band bottom. (+2/+1) lies 1.75 eV above the valence-band top and 1.08 eV below the conduction-band bottom. (+1/0) isn't settled: at a charge of 0, a further electron may well be held like the one before it, but this method can't show by how much. It isn't known whether the defect can turn negative.", "Counting from the valence-band top, the study from r²SCAN's energies, in HSE06's gap of 2.5 eV, has (+3/+2) at 1.16 eV; (+2/+1) at 1.76 eV; (+1/0) not settled. That puts (+3/+2) 1.35 eV and (+2/+1) 0.75 eV below HSE06's conduction-band bottom.", "At a charge of +3, it has 4 O at 1.82 to 2.07 Å, where Sn had 4 O at 2.16 to 2.37 Å, and lies 0.4 Å off the site. At a charge of +2, with one unpaired electron and 88% of the atoms' spin on one Nb, it has 4 O at 1.87 to 2.29 Å, where Sn had 4 O at 2.16 to 2.37 Å, and lies 0.4 Å off the site. At a charge of +1, with two unpaired electrons and 75% of the atoms' spin on one Nb, it has 4 O at 1.92 to 2.12 Å, where Sn had 4 O at 2.16 to 2.37 Å, and lies 0.4 Å off the site.", "At a charge of +3, DD-RSH-CAM leaves a force of 1.6 eV/Å, net of any in the perfect cell, on an atom, so that state might gain up to some tenths of an eV by relaxing."]}, "run_times": {"this_property": ["Our DFT code, r²SCAN DFPT permittivity and Born charges with their ground state (18 atoms, 72 k-points, 72-point k-mesh for the density and further k-points of its own for the field's response): 16 s on 16 vCPUs (AMD EPYC).", "Our DFT code, RPA@r²SCAN dielectric matrix at one q-point with its ground state (18 atoms, 6 k-points, 978 empty bands, 150 eV screening cutoff): 25 s on 16 vCPUs (AMD EPYC).", "Our DFT code, DD-RSH-CAM single point (18 atoms, 36 k-points): 41 s on 16 vCPUs (AMD EPYC).", "Our DFT code, DD-RSH-CAM's screened stand-in single point with band energies (18 atoms, 36 k-points, bands at 3 k-points): 88 s on 16 vCPUs (AMD EPYC).", "Our DFT code, r²SCAN single point (18 atoms, 36 k-points): 10 s on 4 vCPUs (Intel Xeon Platinum 8488C).", "Our DFT code, HSE06 single point with band energies (18 atoms, 36 k-points, bands at 3 k-points): 58 s on 16 vCPUs (AMD EPYC).", "Our DFT code, r²SCAN single point with band energies (18 atoms, 100 k-points, bands at 4 k-points): 18 s on 4 vCPUs (AMD EPYC 9R45).", "Our DFT code, r²SCAN DFPT Γ-point phonons, permittivity and Born charges with their ground state (18 atoms, 72 k-points, 72-point k-mesh for the density and further k-points of its own for the field's response): 53 s on 16 vCPUs (Intel Xeon).", "Our DFT code, r²SCAN DFPT Γ-point phonons with their ground state (18 atoms, 270 k-points): 3.0 min on 16 vCPUs (Intel Xeon).", "pydefect, finite-size charge corrections, 14 runs: 2 to 4 s each on 4 vCPUs, summing to 35 s.", "Its runs, timed or not, include those on the perfect crystal, and the semilocal search for the defect's structures."]}}